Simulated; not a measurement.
{"formula": "Rb2UO2Cl4·2H2O", "space_group": "P-1", "property": "dielectric response", "method": {"name": "r²SCAN perturbation theory, at 0 K", "program": "dft", "known_error": "In our tests against measurements, in r²SCAN, electronic permittivities under 5, in transition metals' compounds, were typically 10% off (4 crystals), and static ones under 20 were 4% off (85, mostly measured at room temperature), but no tested crystal was molecular or hydrogen-bonded or had Pa or a heavier actinide."}, "notes": ["Harmonic stretches of bonds to H lie several per cent above the real ones.", "Any group that turns in the real crystal, and would add to the static permittivity, is held here in one orientation.", "The indices and the reflectance, at normal incidence, hold well below the gap and above the vibrations, and the polarisability is by Clausius and Mossotti's relation. A single permittivity is a mean over directions, and the single index and the reflectance follow from the mean electronic permittivity. The principal indices are listed lowest first, and the birefringence is their spread.", "Tensors have x along a and y in the plane of a and b, and a Born tensor is that of the atom at its site's listed position, with a row for each direction of the field. An element's sites are numbered in the structure's order.", "The listed frequencies are harmonic, at Γ and transverse, with each degenerate set given once. Stability away from Γ wasn't calculated.", "The values leave out spin–orbit coupling.", "The remaining notes are on the crystal's structure and ground state.", "Where empty 5f levels set the gap, that in r²SCAN can be far narrower than a hybrid functional's, and we haven't tested it against measurement.", "With spin–orbit coupling a gap in r²SCAN is usually too narrow, so it needn't be nearer the real one than the gap without."], "structure": {"cell": {"a": 6.834, "b": 6.916, "c": 7.444, "alpha": 91.94, "beta": 100.98, "gamma": 118.91}, "sites": [["Rb", "2i", 0.4301, 0.7588, 0.2571], ["U", "1a", 0, 0, 0], ["O", "2i", 0.2497, 0.9836, 0.9882], ["O", "2i", 0.2502, 0.7701, 0.5767], ["H", "2i", 0.1017, 0.7586, 0.5691], ["H", "2i", 0.2536, 0.6684, 0.6615], ["Cl", "2i", 0.1692, 0.3831, 0.8588], ["Cl", "2i", 0.2074, 0.2236, 0.3431]], "relaxed_in": "r²SCAN", "starting_structure": "a measured one from the Crystallography Open Database"}, "values": {"static_permittivity": 5.57, "electronic_permittivity": 2.58, "ionic_permittivity": 3.0, "refractive_index": 1.6, "principal_refractive_indices": [1.545, 1.628, 1.64], "birefringence": 0.096, "reflectance_below_the_gap": 0.054, "electronic_polarisability_Å3_per_formula_unit": 24.6, "static_permittivity_tensor": [[5.11, -0.06, -0.42], [-0.06, 5.53, 0.7], [-0.42, 0.7, 6.08]], "electronic_permittivity_tensor": [[2.39, 0, -0.01], [0, 2.67, -0.02], [-0.01, -0.02, 2.67]], "born_charges_e": [{"site": "Rb", "mean": 1.26, "tensor": [[1.31, 0.02, -0.01], [0.03, 1.24, 0.05], [0.02, 0.03, 1.24]]}, {"site": "U", "mean": 4.12, "tensor": [[4.31, -0.06, -0.1], [-0.05, 4.06, 0.06], [-0.01, -0.04, 3.99]]}, {"site": "O1", "mean": -1.2, "tensor": [[-2.3, 0.08, 0.08], [0.11, -0.67, 0.04], [0.08, 0.07, -0.63]]}, {"site": "O2", "mean": -0.95, "tensor": [[-0.97, 0.09, 0.04], [0.15, -0.93, 0.03], [0.06, -0.04, -0.96]]}, {"site": "H1", "mean": 0.47, "tensor": [[0.65, -0.08, -0.07], [-0.13, 0.3, 0], [-0.19, 0.02, 0.46]]}, {"site": "H2", "mean": 0.5, "tensor": [[0.38, -0.06, 0.03], [-0.07, 0.64, -0.19], [0.05, -0.11, 0.47]]}, {"site": "Cl1", "mean": -1.07, "tensor": [[-0.59, -0.02, 0.01], [-0.03, -1.8, 0.46], [0.03, 0.5, -0.83]]}, {"site": "Cl2", "mean": -1.07, "tensor": [[-0.64, -0.02, -0.02], [-0.02, -0.81, -0.43], [-0.04, -0.45, -1.74]]}], "infrared_active_frequencies_cm-1": [57, 70, 76, 88, 97, 99, 106, 136, 145, 180, 234, 240, 242, 264, 343, 429, 484, 901, 1636, 3660, 3744], "permittivity_that_each_adds": [0.41, 0.64, 0.17, 0.07, 0.17, 0.15, 0.04, 0.14, 0.06, 0.02, 0.21, 0.29, 0.19, 0.1, 0.07, 0.15, 0.05, 0.05, 0.01, 0.0, 0.01], "other_optical_frequencies_cm-1": [46, 58, 65, 69, 71, 81, 117, 123, 141, 179, 200, 216, 225, 259, 339, 406, 559, 839, 1639, 3663, 3743], "highest_polar_longitudinal_frequency_cm-1": 3755}, "ground_state": {"method": "r²SCAN", "program": "dft", "energy_above_hull_meV_per_atom": 0, "magnetic_order": "none"}, "notes_on_the_results": {"notes": ["Of the 3.00 that the ions add to the mean permittivity, 0.64 comes from the vibration at 70 cm⁻¹ (kinetic energy 66% Rb, 14% U and 14% Cl), 0.41 from that at 57 cm⁻¹ (49% Rb, 25% U, 13% O and 11% Cl) and 0.29 from that at 240 cm⁻¹ (59% Cl, 24% U and 16% O). The polar vibrations' mean frequency, weighted by what each adds and taken over inverse squares, is 91 cm⁻¹.", "The lowest optical vibration's kinetic energy is 48% Cl, 31% Rb and 20% O, and the highest one's 93% H.", "The structure's symmetry forbids piezoelectricity."]}, "run_times": {"this_property": ["r²SCAN DFPT Γ-point phonons, permittivity and Born charges with their ground state (15 atoms, 60 k-points, 96-point k-mesh for the field's response in a reduced basis, 288-point k-mesh for the sum of the electric susceptibility): 13 min on 16 vCPUs (Intel Xeon)."]}}